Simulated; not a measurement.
{"formula": "Gd3CoNi", "space_group": "C2/m", "property": "magnetic ground state among collinear orders", "method": {"name": "r²SCAN", "program": "dft", "known_error": "On metals of V to Ni other than oxides and halides in our tests, it told rightly whether a magnet has a net moment or is an antiferromagnet in 82 of 96, made strong magnets' net moments 14% too large on average, and gave moments to 13 of 22 that have no magnetic order. Its competing phases and elements may have used one too. Put on one zero, their energies agreed within 0.13 meV per atom in nine of ten, but about one magnetic run in fifty ended in another state."}, "notes": ["The moments are spins alone, and a site's is that within a sphere whose radius is about 0.4 of its atom's shortest bond.", "A label such as Gd1 counts that element's sites, in the structure's order.", "The polarisation is averaged over about 0.1 eV.", "Moments that are too large can reverse the polarisation's sign, as they do in iron.", "r²SCAN puts the magnetic metals Cr, Fe and Co too low in energy beside many of their compounds, so one that has been made can seem unstable, most of all where that element is among its competing phases.", "In our tests r²SCAN made most magnetic metals' net moments too large, a few by over half. A weak moment can be several times too large, and even a large one may not be real."], "caution": "Some of these results are doubtful; see the notes after them.", "structure": {"cell": {"a": 13.343, "b": 3.763, "c": 9.741, "beta": 107.79}, "sites": [["Gd", "4i", 0.1016, 0, 0.1767], ["Gd", "4i", 0.3588, 0, 0.132], ["Gd", "4i", 0.3682, 0, 0.5059], ["Co", "4i", 0.2366, 0, 0.7255], ["Ni", "4i", 0.0395, 0, 0.6353]], "relaxed_in": "r²SCAN", "starting_structure": "a measured one from the Crystallography Open Database"}, "values": {"magnetic_order": "ferrimagnetic", "kind_of_order_is_decided_in_this_method": true, "net_moment_μB_per_formula_unit": 22.36, "magnetisation_T": 2.24, "site_moments_μB": {"Gd1": 7.31, "Gd2": 7.3, "Gd3": 7.22, "Co": -1.43, "Ni": -0.16}, "spin_polarisation_at_fermi_level_percent": 14, "list_of_orders": [{"order": "the ground state's order (spins opposed in none of the Co–Co pairs at 3.76 Å, none at 4.89 Å, none at 5.58 Å, none at 6.50 Å, none of the Gd1–Gd3 pairs at 3.54 Å and all of the Co–Gd1 pairs at 2.80 Å)", "energy_meV_per_magnetic_atom": 0}, {"order": "spins opposed in none of the Co–Co pairs at 3.76 Å, none at 4.89 Å, none at 5.58 Å, all at 6.50 Å, none of the Gd1–Gd3 pairs at 3.54 Å and all of the Co–Gd1 pairs at 2.80 Å", "energy_meV_per_magnetic_atom": 10.5}, {"order": "spins opposed in none of the Co–Co pairs at 3.76 Å, all at 4.89 Å, none at 5.58 Å, none at 6.50 Å, all of the Gd1–Gd3 pairs at 3.54 Å and all of the Co–Gd1 pairs at 2.80 Å", "energy_meV_per_magnetic_atom": 11.1}, {"order": "spins opposed in all of the Co–Co pairs at 3.76 Å, half at 4.89 Å, half at 5.58 Å, none at 6.50 Å, half of the Gd1–Gd3 pairs at 3.54 Å and half of the Co–Gd1 pairs at 2.80 Å", "energy_meV_per_magnetic_atom": 64}]}, "measured": ["The measured magnetic order of its Gd atoms is ferromagnetic, at 5 K, by magnetisation measurements, on a polycrystal (Provino et al., Journal of Materials Chemistry C, 2016).", "The measured net moment is 22.11 μB per formula unit, in a field of 70 kOe, at 5 K, by magnetisation measurements, on a polycrystal (Provino et al., Journal of Materials Chemistry C, 2016).", "A real order can be non-collinear, or repeat over a longer distance than any of the few arrangements that are calculated.", "A measured moment includes the orbital part, which a calculation without spin–orbit coupling leaves out.", "Measured: net moment 4.42 μB/atom (in a field of 70 kOe, at 5 K, by magnetisation measurements, on a polycrystal)."], "ground_state": {"method": "r²SCAN", "program": "dft", "energy_above_hull_meV_per_atom": 19}, "notes_on_the_results": {"notes": ["By their coarse meshes of k-points, the list's energies can be several meV off.", "Spins are opposed in all of the Co–Gd1 pairs at 2.80 Å and in all of the Co–Gd2 pairs at 2.86 Å.", "This is the lowest state found from 55 collinear starts. The list's distances and energies, per Gd or Co atom, are from rougher runs with fewer k-points, on the structure relaxed from parallel spins. Some spins of a parallel start turned over by themselves, so there is no relaxed parallel state to compare with. The list leaves out further states, from +24 up."]}}